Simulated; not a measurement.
{"formula": "ZrTiO4", "space_group": "P2_12_12", "property": "large polarons", "method": {"name": "r²SCAN, by Fröhlich's model and Feynman's solution of it, from the band masses, the Born charges and the vibrations at Γ", "program": "dft", "known_error": "In our tests on six simple semiconductors and halides, the electrons' coupling lay within 20% of the value that follows from measurements in five (listed by Devreese, arXiv:cond-mat/0004497) and was half of it in CuCl (whose measured phonon we took from memory), and holes, edges of d or f bands and compounds of Pb, Bi or Po weren't tested."}, "notes": ["Masses are in electron masses, at the polar phonons' energy from each band edge, and α is the Fröhlich coupling. The model leaves out short-range forces, which can trap a carrier whatever its α.", "Here k is in the reciprocal vectors of the cell that is given.", "The remaining notes are on the crystal's structure and ground state.", "In a wide-gap oxide of Ti, V, Nb, Ta, Mo or W, the gap in r²SCAN is typically 0 to 15% below the measured edge of absorption, by our tests."], "structure": {"cell": {"a": 4.738, "b": 5.096, "c": 5.648}, "sites": [["Zr", "2a", 0, 0, 0.0769], ["Ti", "2b", 0, 0.5, 0.4305], ["O", "4c", 0.2169, 0.6607, 0.1493], ["O", "4c", 0.2381, 0.1772, 0.375]], "relaxed_in": "r²SCAN", "starting_structure": "a calculated one from the Materials Project"}, "values": {"electron_frohlich_coupling": 4.61, "electron_polaron_binding_meV": 410, "electron_polaron_mass_m_e": 22, "hole_frohlich_coupling": null, "hole_polaron_binding_meV": null, "hole_polaron_mass_m_e": null, "mean_longitudinal_polar_phonon_meV": 83}, "ground_state": {"method": "r²SCAN", "program": "dft", "energy_above_hull_meV_per_atom": 56, "magnetic_order": "none"}, "notes_on_the_results": {"notes": ["ε∞ is 5.65 and ε₀ is 72.9, and 1/ε∞ − 1/ε₀, as a mean over directions, is 0.162. The longitudinal polar modes that screen most lie between 48 and 99 meV.", "Electrons, at Γ: the conductivity mass is 6.0, and α uses ⟨√m⟩² = 4.8. Summed over the polar modes, α is 4.61, and with a mean phonon of 83 meV the length √(ħ/2mω) is 3.1 Å. The polaron is bound by 410 meV, and its mass is 22. With the band's anisotropy, the coupling adds to the polaron's mass, to first order, as α = 5.14 would in a round band. By direction and band, the masses run from about 2.9 to 10 or more, so one mass stands for them only roughly. So heavy a carrier, with so short a length, may really be a small polaron, which this model doesn't describe. Many carriers would lie further from the edge than the band was followed, so the conductivity mass and the polaron's mass are rough. The band is no ellipsoid, and by a rough estimate its warping could change the polaron's mass by a tenth to a fifth.", "Holes, at Γ: the conductivity mass is 3.2, and α uses ⟨√m⟩² = 3.4. Summed over the polar modes, α is 3.88, and with a mean phonon of 83 meV the length √(ħ/2mω) is 3.7 Å. The polaron is bound by 341 meV, and its mass is 9.0. With the band's anisotropy, the coupling adds to the polaron's mass, to first order, as α = 4.45 would in a round band. By direction and band, the masses run from about 2.4 to 7.2 or more, so one mass stands for them only roughly. So heavy a carrier, with so short a length, may really be a small polaron, which this model doesn't describe. Many carriers would lie further from the edge than the band was followed, so the conductivity mass and the polaron's mass are rough. The band is no ellipsoid, and by a rough estimate its warping could change the polaron's mass by over a fifth. None of these numbers for the holes counts as a value, since in r²SCAN another valley at the zone-boundary point k = (0, 0, 0.5), or a flat stretch of the band, lies within 0.05 eV of their edge, and the model leaves that out.", "Each band within 0.12 eV of an edge is calculated out to 0.4 Å⁻¹ from it, and interpolated smoothly between the calculated directions. The conductivity mass is from the carriers' mean squared speed in those bands, by Boltzmann's weights. Their kT is set to two fifths of the phonons' energy, so that a parabolic band's current would be carried at that energy.", "For the coupling and the range of masses, a band is taken as a parabola in each direction, which understates α and the polaron's mass where it flattens further out. Where it doesn't reach the phonons' energy, the parabola is fitted where it comes nearest to that, and is rough. In the coupling, a split-off band counts by its Boltzmann factor at 300 K, or is left out if it's over 0.04 eV away and flat in some direction. A polaron's mass is the conductivity mass times the factor that Feynman's whole solution gives for the ellipsoid that best fits its band.", "The remaining notes are on the crystal's structure and ground state.", "Another structure of this formula, one from Alexandria in space group P2/c, lies 52 meV per atom below the crystal."]}, "run_times": {"this_property": ["r²SCAN DFPT Γ-point phonons, permittivity and Born charges with their ground state (12 atoms, 72 k-points, further k-points of its own for the field's response): 71 s on 4 vCPUs (Intel Xeon 6975P-C).", "r²SCAN single point with band energies, 4 runs (12 atoms, 72 k-points): from 11 s (bands at 14 k-points) to 18 s (bands at 56 k-points) on 4 vCPUs (Intel Xeon), summing to 57 s.", "Together these used 8.5 vCPU-minutes."]}}